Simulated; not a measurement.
{"material": "YRh on AlGaN₂(0001)", "family": "contacts to nitride semiconductors", "design": {"semiconductor": "AlGaN2", "face": "(0001)", "contact": "YRh"}, "name": "YRh on AlGaN₂(0001)", "semiconductor": "AlGaN2", "semiconductor_face": "(0001)", "contact": "YRh", "contact_structure": "relaxed from COD 2310893", "contact_space_group": "Pm-3m", "spin": "none, so any magnetic order is left out", "terminating_element": null, "segregated_element": null, "method": "Periodic cells of alternating semiconductor and contact, each with two interfaces and its own orientation of the contact, which takes the strain. The learned potential PET-MAD chose each cell's endings and arrangement. Our DFT code then relaxed all but the semiconductor's middle in r²SCAN (PAW, 480 eV). A barrier joins r²SCAN's Fermi level to the bulk's HSE06 band edges through the electrostatic potential in that middle, with spin–orbit coupling in the valence edge. It is the named face's, and the interface energy is the mean of that face's and the opposite one's. The interface energy is against the bulk semiconductor and the strained contact, whose strain energy is the learned potential's, at the chemical potentials given, which are in the middle of any range that is left free, and against the pure element for any added atoms. That with no reservoir has each cell at the potentials that favour it least, of those that the two crystals allow with the difference between the two mixed elements held as given. A relaxation has settled once its forces are under 0.12 eV/Å and the next step promises under 0.03 eV, or once they are under 0.35 eV/Å and two steps have gained under 0.03 eV.", "check_against_measurements": {"summary": "This method failed its comparison with measurements on such contacts. Against published electron barriers of 13 contacts on GaN and AlN, it was 1.16 eV off (root mean square), though studies of n-type and p-type layers differ by more than that among themselves. Within one study, the difference between two contacts was 1.00 eV off, which is worse than the 0.42 eV of predicting none. AlGaN₂, BN, most compounds and interface energies are unchecked. That comparison came before the search was made to favour stoichiometric faces, and a rerun of most of its cases was still worse than predicting none. The calculated gaps of GaN and AlN are 3.15 and 5.61 eV, against a measured 3.43 (Liu et al., MRS Proceedings) and 6.02 (Physical Review B 82, 075208, 2010). So these values are this method's, and aren't known to be a real contact's.", "properties": {}}, "notes": ["across this face the ordered alloy is a stack of pure planes, and each face is tried with only three of its four endings, so which parent compound's layer the contact meets, and a surplus of up to a plane, needn't be a preference", "on this polar face the barrier is rough, as the potential's slope in the semiconductor's middle is followed in a straight line to the face", "every interface is clean and at 0 K; the search lets the outer 3 to 4 Å of each crystal mix, which for a reactive metal can take up most or all of the contact, as that may be only 11 Å thick", "the search is short and can miss the lowest arrangement, and the barriers have no image lowering or band bending", "the k-mesh is shifted to leave out the zone's centre, so states at a band's very edge aren't sampled; a negative barrier means that the Fermi level lies in the band, and its size is rough", "VASP supplied the band edges' small steps from the k-mesh to the true extrema, and the spin–orbit shift", "the two mixed elements' chemical potentials differ as the energies of formation of AlN and GaN do, or as nearly as the contact allows", "in choosing the cells, any more or less N than a stoichiometric face has was priced at whichever end of the semiconductor's range of chemical potentials favours it least", "AlGaN₂ is an ordered crystal, which stands for the alloy with equal parts", "the search could add or remove outer atoms, so the element that meets the contact needn't be the one that usually ends this face"], "caution": "Some of these results are doubtful; see the notes after them.", "electron_barrier_eV": 1.37, "hole_barrier_eV": 2.82, "hse06_band_gap_eV": 4.18, "interface_energy_J_per_m2": 0.86, "interface_energy_with_no_reservoir_J_per_m2": 1.34, "values_are": "means over the cells", "cells_without_a_result": 0, "barrier_standard_error_eV": 0.19, "barrier_standard_error_is": "from the 0.27 eV by which such a contact's cells usually scatter", "chemical_potentials_against_the_elements_eV": {"Al": -2.6, "Ga": -0.65, "N": -0.65, "Y": -0.89, "Rh": -0.89}, "cells": [{"contact_face": "(111)", "contact_strains_percent": [-0.5, -0.5], "area_angstrom2": 60.0, "formula": "Al28Ga34N62Rh18Y22", "electron_barrier_eV": 1.31, "hole_barrier_eV": 2.88, "interface_energy_J_per_m2": 0.85, "rough_electron_barrier_at_the_opposite_face_eV": 1.43, "k_mesh": [4, 4, 1], "largest_force_eV_per_angstrom": 0.07, "relaxation_settled": true, "thickest_mixed_layer_angstrom": 2.4, "contact_atoms": 40, "contact_atoms_over_3.6_angstrom_from_the_semiconductors": 26, "structure_from_the_learned_potential": {"lattice_angstrom": [[-1.573, 8.172, 0.0], [-6.291, -5.448, 0.0], [-0.426, 1.759, 37.3]], "species": ["Rh", "Rh", "Rh", "Y", "Y", "Y", "Rh", "Rh", "Rh", "Y", "Y", "Y", "Y", "N", "N", "N", "N", "N", "N", "N", "Ga", "Ga", "Ga", "Ga", "Ga", "Ga", "Ga", "N", "N", "N", "N", "N", "N", "N", "Al", "Al", "Al", "Al", "Al", "Al", "Al", "N", "N", "N", "N", "N", "N", "N", "Ga", "Ga", "Ga", "Ga", "Ga", "Ga", "Ga", "N", "N", "N", "N", "N", "N", "N", "Al", "Al", "Al", "Al", "Al", "Al", "Al", "N", "N", "N", "N", "N", "N", "N", "Ga", "Ga", "Ga", "Ga", "Ga", "Ga", "Ga", "N", "N", "N", "N", "N", "N", "N", "Al", "Al", "Al", "Al", "Al", "Al", "Al", "N", "N", "N", "N", "N", "N", "N", "Ga", "Ga", "Ga", "Ga", "Ga", "Ga", "Ga", "Al", "N", "N", "N", "N", "N", "N", "N", "Al", "Al", "Al", "Al", "Al", "Al", "Ga", "Ga", "Ga", "N", "N", "N", "N", "N", "N", "Y", "Ga", "Ga", "Y", "Y", "Ga", "Rh", "Rh", "Rh", "Y", "Y", "Y", "Rh", "Rh", "Rh", "Y", "Y", "Y", "Rh", "Rh", "Rh", "Y", "Y", "Y", "Rh", "Rh", "Rh", "Y", "Y", "Y"], "cartesian_positions_angstrom": [[-6.912, -0.37, -16.145], [-2.225, 0.582, -15.95], [-5.329, 4.178, -15.935], [-7.436, 2.265, -15.114], [-4.406, -1.279, -15.033], [-2.611, 3.416, -14.993], [-6.334, -3.356, -14.299], [-4.786, 1.513, -14.242], [-3.435, 6.179, -14.222], [-2.5, 0.693, -12.793], [-5.236, 3.903, -12.688], [-6.302, -1.953, -12.089], [-1.741, 6.353, -12.057], [-4.727, -2.753, -10.654], [-4.726, 2.808, -10.603], [-6.35, -0.05, -10.623], [-3.131, 0.056, -10.592], [-1.592, 8.087, -10.594], [-1.523, 2.698, -10.583], [-3.12, 5.472, -10.49], [-3.17, 1.879, -9.906], [-4.668, -0.869, -9.908], [-6.225, 1.821, -9.888], [-4.703, 4.588, -9.821], [-6.277, -3.749, -9.84], [-1.643, -0.87, -9.779], [-1.613, 4.486, -9.749], [-4.716, -0.908, -7.949], [-3.148, 1.83, -7.933], [-6.281, 1.806, -7.933], [-4.723, 4.555, -7.891], [-6.282, -3.652, -7.91], [-1.581, -0.899, -7.864], [-1.574, 4.526, -7.851], [-4.716, 2.727, -7.321], [-4.723, -2.716, -7.317], [-3.158, 0.019, -7.315], [-6.28, -0.002, -7.317], [-1.574, 2.7, -7.302], [-7.85, 2.71, -7.304], [-3.152, 5.453, -7.284], [-4.723, -2.718, -5.44], [-6.287, 0.001, -5.44], [-3.153, 0.005, -5.438], [-4.72, 2.726, -5.441], [0.005, -0.003, -5.431], [-1.573, 2.716, -5.43], [-3.148, 5.449, -5.417], [-6.289, -3.634, -4.75], [-1.57, 4.538, -4.754], [-4.719, -0.906, -4.75], [-6.287, 1.814, -4.751], [-1.576, -0.902, -4.752], [-3.15, 1.818, -4.75], [-4.724, 4.541, -4.752], [-6.291, -3.632, -2.798], [-1.573, 4.54, -2.798], [-4.718, -0.908, -2.798], [-6.291, 1.816, -2.798], [-1.573, -0.908, -2.798], [-3.145, 1.816, -2.798], [-4.718, 4.54, -2.798], [-4.718, -2.724, -2.226], [-6.291, 0.0, -2.226], [-3.145, 0.0, -2.226], [-4.718, 2.724, -2.226], [0.0, 0.0, -2.226], [-1.573, 2.724, -2.226], [-3.145, 5.448, -2.226], [-4.718, -2.724, -0.334], [-6.291, 0.0, -0.334], [-3.145, 0.0, -0.334], [-4.718, 2.724, -0.334], [0.0, 0.0, -0.334], [-1.573, 2.724, -0.334], [-3.145, 5.448, -0.334], [-6.291, -3.632, 0.334], [-1.573, 4.54, 0.334], [-4.718, -0.908, 0.334], [-6.291, 1.816, 0.334], [-1.573, -0.908, 0.334], [-3.145, 1.816, 0.334], [-4.718, 4.54, 0.334], [-6.291, -3.632, 2.3], [-1.573, 4.54, 2.3], [-4.718, -0.908, 2.3], [-6.291, 1.816, 2.3], [-1.573, -0.908, 2.3], [-3.145, 1.816, 2.3], [-4.718, 4.54, 2.3], [-4.718, -2.724, 2.872], [-6.291, 0.0, 2.872], [-3.145, 0.0, 2.872], [-4.718, 2.724, 2.872], [0.0, 0.0, 2.872], [-1.573, 2.724, 2.872], [-3.145, 5.448, 2.872], [-4.725, -2.718, 4.774], [-6.291, 0.004, 4.803], [-3.152, -0.0, 4.772], [-4.716, 2.719, 4.793], [0.004, 0.002, 4.789], [-1.575, 2.719, 4.76], [-3.147, 5.451, 4.765], [-6.297, -3.62, 5.424], [-1.586, 4.526, 5.402], [-4.71, -0.911, 5.444], [-6.29, 1.824, 5.424], [-1.582, -0.904, 5.403], [-3.128, 1.808, 5.429], [-4.724, 4.551, 5.395], [-3.151, 5.464, 7.887], [-4.704, 4.562, 7.366], [-6.304, -3.622, 7.382], [-3.104, 1.806, 7.391], [-4.72, -0.926, 7.434], [-1.596, -0.9, 7.382], [-1.61, 4.515, 7.373], [-6.285, 1.838, 7.521], [-6.381, -5.395, 7.944], [-4.596, 2.778, 7.909], [-6.329, -0.081, 7.913], [-1.557, 2.717, 8.037], [-4.724, -2.765, 7.987], [-3.155, 0.015, 8.027], [-1.703, 4.583, 10.592], [-1.646, -1.15, 10.432], [-6.241, 1.878, 9.712], [-4.61, 2.739, 9.819], [-4.733, -2.939, 9.837], [-1.462, 2.784, 9.916], [-0.067, -0.053, 9.904], [-3.062, 0.011, 9.893], [-6.471, 0.039, 9.796], [-4.797, -0.961, 10.832], [-6.271, -3.703, 10.799], [-4.71, 4.51, 10.578], [-3.037, 1.872, 11.201], [-0.922, 7.082, 12.443], [-4.079, -2.34, 13.221], [-3.254, 5.356, 12.357], [0.221, 1.463, 13.361], [-4.842, 0.298, 13.486], [-2.14, -0.303, 14.182], [-0.772, 3.971, 14.019], [-4.912, 3.191, 14.263], [-1.038, 6.886, 15.236], [-2.592, 2.262, 15.469], [-4.251, -2.24, 15.6], [-4.791, 0.457, 16.306], [0.019, 1.375, 16.31], [-3.121, 5.095, 16.283], [-2.134, -0.436, 17.251], [-5.202, 3.249, 17.26], [-0.573, 4.111, 17.237], [-1.052, 6.86, 18.273], [-2.641, 2.307, 18.307], [-4.202, -2.241, 18.371], [-4.759, 0.503, 19.298], [-0.015, 1.365, 19.275], [-3.132, 5.062, 19.3], [-2.155, -0.396, 20.256], [-5.184, 3.244, 20.284], [-0.546, 4.09, 20.22]]}, "structure_relaxed_in_r2scan": {"lattice_angstrom": [[-1.573, 8.172, 0.0], [-6.291, -5.448, 0.0], [-0.489, 1.872, 37.384]], "species": ["Rh", "Rh", "Rh", "Y", "Y", "Y", "Rh", "Rh", "Rh", "Y", "Y", "Y", "Y", "N", "N", "N", "N", "N", "N", "N", "Ga", "Ga", "Ga", "Ga", "Ga", "Ga", "Ga", "N", "N", "N", "N", "N", "N", "N", "Al", "Al", "Al", "Al", "Al", "Al", "Al", "N", "N", "N", "N", "N", "N", "N", "Ga", "Ga", "Ga", "Ga", "Ga", "Ga", "Ga", "N", "N", "N", "N", "N", "N", "N", "Al", "Al", "Al", "Al", "Al", "Al", "Al", "N", "N", "N", "N", "N", "N", "N", "Ga", "Ga", "Ga", "Ga", "Ga", "Ga", "Ga", "N", "N", "N", "N", "N", "N", "N", "Al", "Al", "Al", "Al", "Al", "Al", "Al", "N", "N", "N", "N", "N", "N", "N", "Ga", "Ga", "Ga", "Ga", "Ga", "Ga", "Ga", "Al", "N", "N", "N", "N", "N", "N", "N", "Al", "Al", "Al", "Al", "Al", "Al", "Ga", "Ga", "Ga", "N", "N", "N", "N", "N", "N", "Y", "Ga", "Ga", "Y", "Y", "Ga", "Rh", "Rh", "Rh", "Y", "Y", "Y", "Rh", "Rh", "Rh", "Y", "Y", "Y", "Rh", "Rh", "Rh", "Y", "Y", "Y", "Rh", "Rh", "Rh", "Y", "Y", "Y"], "cartesian_positions_angstrom": [[-6.954, -0.457, -16.214], [-2.264, 0.489, -16.041], [-5.354, 4.085, -16.014], [-7.469, 2.18, -15.136], [-4.444, -1.387, -15.078], [-2.645, 3.308, -15.034], [-6.368, -3.46, -14.284], [-4.864, 1.406, -14.228], [-3.458, 6.093, -14.223], [-2.588, 0.569, -12.867], [-5.248, 3.861, -12.737], [-6.315, -1.966, -12.126], [-1.717, 6.384, -12.065], [-4.742, -2.749, -10.626], [-4.733, 2.809, -10.584], [-6.354, -0.052, -10.599], [-3.13, 0.048, -10.578], [-1.588, 8.086, -10.536], [-1.518, 2.71, -10.542], [-3.114, 5.481, -10.457], [-3.165, 1.876, -9.942], [-4.675, -0.875, -9.926], [-6.221, 1.817, -9.883], [-4.707, 4.592, -9.848], [-6.281, -3.739, -9.841], [-1.641, -0.871, -9.774], [-1.612, 4.491, -9.75], [-4.717, -0.904, -7.938], [-3.148, 1.832, -7.924], [-6.279, 1.806, -7.908], [-4.723, 4.558, -7.884], [-6.282, -3.648, -7.887], [-1.582, -0.894, -7.839], [-1.572, 4.532, -7.829], [-4.712, 2.732, -7.333], [-4.72, -2.714, -7.327], [-3.16, 0.024, -7.324], [-6.278, -0.001, -7.321], [-1.575, 2.703, -7.313], [-7.85, 2.713, -7.31], [-3.154, 5.455, -7.295], [-4.72, -2.716, -5.43], [-6.285, 0.001, -5.426], [-3.152, 0.007, -5.426], [-4.718, 2.729, -5.432], [0.008, -0.002, -5.418], [-1.571, 2.716, -5.419], [-3.146, 5.45, -5.408], [-6.287, -3.633, -4.76], [-1.569, 4.538, -4.763], [-4.717, -0.906, -4.757], [-6.284, 1.816, -4.76], [-1.575, -0.902, -4.762], [-3.149, 1.82, -4.759], [-4.722, 4.542, -4.761], [-6.291, -3.632, -2.798], [-1.573, 4.54, -2.798], [-4.718, -0.908, -2.798], [-6.291, 1.816, -2.798], [-1.573, -0.908, -2.798], [-3.145, 1.816, -2.798], [-4.718, 4.54, -2.798], [-4.718, -2.724, -2.226], [-6.291, 0.0, -2.226], [-3.145, 0.0, -2.226], [-4.718, 2.724, -2.226], [0.0, 0.0, -2.226], [-1.573, 2.724, -2.226], [-3.145, 5.448, -2.226], [-4.718, -2.724, -0.334], [-6.291, 0.0, -0.334], [-3.145, 0.0, -0.334], [-4.718, 2.724, -0.334], [0.0, 0.0, -0.334], [-1.573, 2.724, -0.334], [-3.145, 5.448, -0.334], [-6.291, -3.632, 0.334], [-1.573, 4.54, 0.334], [-4.718, -0.908, 0.334], [-6.291, 1.816, 0.334], [-1.573, -0.908, 0.334], [-3.145, 1.816, 0.334], [-4.718, 4.54, 0.334], [-6.291, -3.632, 2.3], [-1.573, 4.54, 2.3], [-4.718, -0.908, 2.3], [-6.291, 1.816, 2.3], [-1.573, -0.908, 2.3], [-3.145, 1.816, 2.3], [-4.718, 4.54, 2.3], [-4.718, -2.724, 2.872], [-6.291, 0.0, 2.872], [-3.145, 0.0, 2.872], [-4.718, 2.724, 2.872], [0.0, 0.0, 2.872], [-1.573, 2.724, 2.872], [-3.145, 5.448, 2.872], [-4.72, -2.723, 4.765], [-6.286, 0.003, 4.788], [-3.152, -0.003, 4.76], [-4.712, 2.718, 4.779], [0.014, -0.0, 4.77], [-1.567, 2.717, 4.754], [-3.141, 5.452, 4.753], [-6.291, -3.629, 5.437], [-1.582, 4.526, 5.414], [-4.708, -0.917, 5.452], [-6.285, 1.821, 5.444], [-1.573, -0.901, 5.406], [-3.126, 1.806, 5.435], [-4.713, 4.549, 5.409], [-3.139, 5.482, 7.932], [-4.691, 4.558, 7.361], [-6.295, -3.636, 7.388], [-3.104, 1.801, 7.386], [-4.716, -0.938, 7.426], [-1.581, -0.886, 7.349], [-1.602, 4.517, 7.367], [-6.276, 1.83, 7.482], [-6.359, -5.416, 7.976], [-4.606, 2.772, 7.923], [-6.322, -0.075, 7.925], [-1.55, 2.719, 8.041], [-4.71, -2.783, 8.007], [-3.144, 0.001, 8.032], [-1.676, 4.564, 10.684], [-1.66, -1.344, 10.332], [-6.211, 1.854, 9.828], [-4.591, 2.739, 9.81], [-4.719, -2.981, 9.846], [-1.456, 2.791, 9.908], [-0.065, -0.103, 9.928], [-3.052, -0.054, 9.893], [-6.46, 0.015, 9.794], [-4.799, -0.994, 10.836], [-6.285, -3.731, 10.787], [-4.786, 4.438, 10.756], [-3.03, 1.83, 11.17], [-1.047, 7.114, 12.479], [-4.061, -2.32, 13.233], [-3.262, 5.306, 12.443], [0.221, 1.523, 13.328], [-4.908, 0.344, 13.5], [-2.234, -0.234, 14.223], [-0.786, 4.007, 14.018], [-5.018, 3.197, 14.265], [-1.115, 6.932, 15.264], [-2.664, 2.328, 15.467], [-4.288, -2.217, 15.599], [-4.879, 0.467, 16.33], [-0.056, 1.418, 16.314], [-3.192, 5.132, 16.28], [-2.208, -0.402, 17.291], [-5.302, 3.261, 17.302], [-0.635, 4.131, 17.293], [-1.136, 6.889, 18.303], [-2.73, 2.326, 18.308], [-4.268, -2.23, 18.398], [-4.836, 0.514, 19.313], [-0.101, 1.396, 19.291], [-3.216, 5.075, 19.311], [-2.241, -0.365, 20.304], [-5.283, 3.261, 20.341], [-0.634, 4.108, 20.263]]}}, {"contact_face": "(111)", "contact_strains_percent": [-0.5, -0.5], "area_angstrom2": 60.0, "formula": "Al28Ga34N62Rh18Y22", "electron_barrier_eV": 1.42, "hole_barrier_eV": 2.76, "interface_energy_J_per_m2": 0.87, "rough_electron_barrier_at_the_opposite_face_eV": 1.46, "k_mesh": [4, 4, 1], "largest_force_eV_per_angstrom": 0.077, "relaxation_settled": true, "thickest_mixed_layer_angstrom": 2.2, "contact_atoms": 40, "contact_atoms_over_3.6_angstrom_from_the_semiconductors": 26, "structure_from_the_learned_potential": {"lattice_angstrom": [[-1.573, 8.172, 0.0], [-6.291, -5.448, 0.0], [-0.867, 2.043, 37.217]], "species": ["Rh", "Rh", "Rh", "Y", "Y", "Y", "Rh", "Rh", "Rh", "Y", "Y", "Y", "Y", "N", "N", "N", "N", "N", "N", "N", "Ga", "Ga", "Ga", "Ga", "Ga", "Ga", "Ga", "N", "N", "N", "N", "N", "N", "N", "Al", "Al", "Al", "Al", "Al", "Al", "Al", "N", "N", "N", "N", "N", "N", "N", "Ga", "Ga", "Ga", "Ga", "Ga", "Ga", "Ga", "N", "N", "N", "N", "N", "N", "N", "Al", "Al", "Al", "Al", "Al", "Al", "Al", "N", "N", "N", "N", "N", "N", "N", "Ga", "Ga", "Ga", "Ga", "Ga", "Ga", "Ga", "N", "N", "N", "N", "N", "N", "N", "Al", "Al", "Al", "Al", "Al", "Al", "Al", "N", "N", "N", "N", "N", "N", "N", "Ga", "Ga", "Ga", "Ga", "Ga", "Ga", "Ga", "Al", "N", "Al", "N", "N", "N", "N", "N", "N", "Al", "Al", "Al", "Al", "Al", "Ga", "N", "Ga", "N", "Ga", "N", "N", "N", "N", "Y", "Ga", "Ga", "Y", "Y", "Ga", "Rh", "Rh", "Rh", "Y", "Y", "Y", "Rh", "Rh", "Rh", "Y", "Y", "Y", "Rh", "Rh", "Rh", "Y", "Y", "Y", "Rh", "Rh", "Rh", "Y", "Y", "Y"], "cartesian_positions_angstrom": [[-3.024, 1.257, -16.151], [-4.599, -3.283, -16.006], [-1.49, 5.782, -15.986], [-5.579, 2.103, -15.158], [-0.995, 2.978, -15.037], [-2.525, -1.3, -15.035], [-5.295, -0.666, -14.291], [-3.588, 4.016, -14.271], [-0.127, 0.255, -14.258], [-4.398, -3.274, -12.9], [-1.852, 5.538, -12.664], [-4.796, 0.952, -12.09], [-1.434, 0.964, -12.052], [-3.165, 0.064, -10.653], [-6.311, 0.044, -10.649], [-3.082, 5.434, -10.615], [-4.68, -2.764, -10.605], [-4.762, 2.674, -10.537], [-0.084, 0.032, -10.522], [-1.541, 2.689, -10.523], [-4.658, 4.512, -9.929], [-4.722, -0.974, -9.906], [-1.542, 4.5, -9.849], [-1.615, -0.976, -9.838], [-6.385, 1.864, -9.818], [-6.219, -3.595, -9.779], [-3.152, 1.886, -9.766], [-4.719, -0.908, -7.953], [-4.704, 4.536, -7.941], [-1.56, 4.536, -7.908], [-1.594, -0.915, -7.906], [-6.312, 1.816, -7.89], [-3.145, 1.82, -7.862], [-6.274, -3.628, -7.862], [-3.146, 5.436, -7.319], [-6.287, -0.002, -7.319], [-4.691, -2.724, -7.316], [-4.732, 2.735, -7.31], [-3.158, -0.005, -7.31], [-0.016, -0.003, -7.298], [-1.562, 2.728, -7.289], [-4.71, -2.72, -5.438], [-6.287, -0.002, -5.44], [-3.152, -0.002, -5.435], [-4.725, 2.728, -5.434], [-0.008, -0.002, -5.426], [-1.572, 2.726, -5.421], [-3.144, 5.446, -5.44], [-6.286, -3.63, -4.753], [-1.571, 4.544, -4.751], [-4.72, -0.908, -4.749], [-6.294, 1.815, -4.753], [-1.579, -0.91, -4.751], [-3.15, 1.817, -4.754], [-4.715, 4.542, -4.751], [-6.291, -3.632, -2.798], [-1.573, 4.54, -2.798], [-4.718, -0.908, -2.798], [-6.291, 1.816, -2.798], [-1.573, -0.908, -2.798], [-3.145, 1.816, -2.798], [-4.718, 4.54, -2.798], [-4.718, -2.724, -2.226], [-6.291, 0.0, -2.226], [-3.145, 0.0, -2.226], [-4.718, 2.724, -2.226], [0.0, 0.0, -2.226], [-1.573, 2.724, -2.226], [-3.145, 5.448, -2.226], [-4.718, -2.724, -0.334], [-6.291, 0.0, -0.334], [-3.145, 0.0, -0.334], [-4.718, 2.724, -0.334], [0.0, 0.0, -0.334], [-1.573, 2.724, -0.334], [-3.145, 5.448, -0.334], [-6.291, -3.632, 0.334], [-1.573, 4.54, 0.334], [-4.718, -0.908, 0.334], [-6.291, 1.816, 0.334], [-1.573, -0.908, 0.334], [-3.145, 1.816, 0.334], [-4.718, 4.54, 0.334], [-6.291, -3.632, 2.3], [-1.573, 4.54, 2.3], [-4.718, -0.908, 2.3], [-6.291, 1.816, 2.3], [-1.573, -0.908, 2.3], [-3.145, 1.816, 2.3], [-4.718, 4.54, 2.3], [-4.718, -2.724, 2.872], [-6.291, 0.0, 2.872], [-3.145, 0.0, 2.872], [-4.718, 2.724, 2.872], [0.0, 0.0, 2.872], [-1.573, 2.724, 2.872], [-3.145, 5.448, 2.872], [-4.728, -2.719, 4.767], [-6.293, 0.006, 4.773], [-3.154, 0.006, 4.781], [-4.728, 2.719, 4.765], [0.008, 0.002, 4.782], [-1.567, 2.723, 4.771], [-3.139, 5.444, 4.809], [-6.29, -3.629, 5.436], [-1.543, 4.525, 5.422], [-4.732, -0.91, 5.431], [-6.287, 1.81, 5.449], [-1.573, -0.886, 5.377], [-3.148, 1.836, 5.415], [-4.745, 4.529, 5.392], [-3.143, 5.409, 7.709], [-3.146, 1.848, 7.37], [-7.815, 2.754, 7.977], [-4.742, -0.908, 7.39], [-4.73, 4.536, 7.369], [-1.542, 4.515, 7.45], [-1.575, -0.882, 7.426], [-6.276, -3.631, 7.402], [-6.275, 1.817, 7.427], [-3.22, 0.058, 7.904], [-1.561, 2.676, 8.012], [-4.7, 2.74, 7.989], [-4.709, -2.715, 7.989], [-6.267, 0.012, 8.064], [-1.708, -1.24, 9.719], [-3.142, -0.024, 9.772], [-6.268, -3.648, 10.632], [-1.572, 2.592, 9.896], [-6.257, 1.88, 10.628], [-4.72, -2.794, 9.849], [-6.284, 0.067, 9.953], [-4.646, 2.724, 9.876], [-1.648, 8.094, 9.909], [-1.857, 4.607, 10.713], [-3.115, 1.698, 10.682], [-5.034, 4.361, 10.874], [-4.663, -0.912, 11.111], [-0.894, -0.397, 12.368], [-3.809, 3.292, 12.928], [-3.267, 0.786, 13.243], [-6.481, 3.872, 12.926], [-2.011, 5.154, 13.457], [-5.942, 1.322, 14.064], [-1.078, 2.531, 14.018], [-3.074, -2.207, 14.157], [-0.778, -0.345, 15.19], [-5.47, -1.239, 15.319], [-3.943, 3.299, 15.356], [-4.987, -4.039, 16.18], [-3.329, 0.599, 16.188], [-1.83, 5.126, 16.223], [-2.885, -2.162, 17.142], [-1.269, 2.394, 17.13], [-5.998, 1.476, 17.151], [-0.765, -0.341, 18.192], [-5.462, -1.252, 18.192], [-3.912, 3.297, 18.214], [-4.947, -3.982, 19.149], [-3.382, 0.587, 19.195], [-1.82, 5.098, 19.196], [-2.849, -2.087, 20.166], [-1.242, 2.373, 20.134], [-6.038, 1.426, 20.139]]}, "structure_relaxed_in_r2scan": {"lattice_angstrom": [[-1.573, 8.172, 0.0], [-6.291, -5.448, 0.0], [-0.769, 2.082, 37.278]], "species": ["Rh", "Rh", "Rh", "Y", "Y", "Y", "Rh", "Rh", "Rh", "Y", "Y", "Y", "Y", "N", "N", "N", "N", "N", "N", "N", "Ga", "Ga", "Ga", "Ga", "Ga", "Ga", "Ga", "N", "N", "N", "N", "N", "N", "N", "Al", "Al", "Al", "Al", "Al", "Al", "Al", "N", "N", "N", "N", "N", "N", "N", "Ga", "Ga", "Ga", "Ga", "Ga", "Ga", "Ga", "N", "N", "N", "N", "N", "N", "N", "Al", "Al", "Al", "Al", "Al", "Al", "Al", "N", "N", "N", "N", "N", "N", "N", "Ga", "Ga", "Ga", "Ga", "Ga", "Ga", "Ga", "N", "N", "N", "N", "N", "N", "N", "Al", "Al", "Al", "Al", "Al", "Al", "Al", "N", "N", "N", "N", "N", "N", "N", "Ga", "Ga", "Ga", "Ga", "Ga", "Ga", "Ga", "Al", "N", "Al", "N", "N", "N", "N", "N", "N", "Al", "Al", "Al", "Al", "Al", "Ga", "N", "Ga", "N", "Ga", "N", "N", "N", "N", "Y", "Ga", "Ga", "Y", "Y", "Ga", "Rh", "Rh", "Rh", "Y", "Y", "Y", "Rh", "Rh", "Rh", "Y", "Y", "Y", "Rh", "Rh", "Rh", "Y", "Y", "Y", "Rh", "Rh", "Rh", "Y", "Y", "Y"], "cartesian_positions_angstrom": [[-3.085, 1.214, -16.184], [-4.64, -3.322, -16.056], [-1.545, 5.738, -16.044], [-5.648, 2.056, -15.176], [-1.058, 2.928, -15.059], [-2.582, -1.339, -15.044], [-5.376, -0.704, -14.28], [-3.651, 3.948, -14.249], [-0.171, 0.214, -14.257], [-4.443, -3.284, -12.931], [-1.85, 5.484, -12.734], [-4.803, 0.967, -12.122], [-1.424, 0.965, -12.05], [-3.161, 0.072, -10.63], [-6.302, 0.051, -10.621], [-3.074, 5.438, -10.598], [-4.68, -2.762, -10.589], [-4.756, 2.671, -10.508], [-0.078, 0.045, -10.477], [-1.537, 2.691, -10.483], [-4.655, 4.515, -9.953], [-4.721, -0.966, -9.922], [-1.54, 4.51, -9.863], [-1.612, -0.974, -9.845], [-6.379, 1.863, -9.818], [-6.217, -3.588, -9.767], [-3.151, 1.883, -9.764], [-4.717, -0.906, -7.94], [-4.705, 4.537, -7.926], [-1.56, 4.539, -7.892], [-1.595, -0.913, -7.888], [-6.31, 1.817, -7.869], [-3.145, 1.82, -7.841], [-6.272, -3.624, -7.836], [-3.145, 5.436, -7.33], [-6.286, -0.002, -7.327], [-4.687, -2.721, -7.323], [-4.732, 2.737, -7.319], [-3.157, -0.004, -7.318], [-0.016, -0.002, -7.308], [-1.561, 2.733, -7.298], [-4.708, -2.718, -5.428], [-6.286, -0.002, -5.431], [-3.151, -0.002, -5.426], [-4.723, 2.729, -5.424], [-0.008, -0.002, -5.418], [-1.571, 2.727, -5.411], [-3.143, 5.446, -5.432], [-6.285, -3.63, -4.763], [-1.57, 4.544, -4.76], [-4.719, -0.908, -4.756], [-6.293, 1.815, -4.763], [-1.578, -0.911, -4.76], [-3.149, 1.817, -4.763], [-4.714, 4.542, -4.759], [-6.291, -3.632, -2.798], [-1.573, 4.54, -2.798], [-4.718, -0.908, -2.798], [-6.291, 1.816, -2.798], [-1.573, -0.908, -2.798], [-3.145, 1.816, -2.798], [-4.718, 4.54, -2.798], [-4.718, -2.724, -2.226], [-6.291, 0.0, -2.226], [-3.145, 0.0, -2.226], [-4.718, 2.724, -2.226], [0.0, 0.0, -2.226], [-1.573, 2.724, -2.226], [-3.145, 5.448, -2.226], [-4.718, -2.724, -0.334], [-6.291, 0.0, -0.334], [-3.145, 0.0, -0.334], [-4.718, 2.724, -0.334], [0.0, 0.0, -0.334], [-1.573, 2.724, -0.334], [-3.145, 5.448, -0.334], [-6.291, -3.632, 0.334], [-1.573, 4.54, 0.334], [-4.718, -0.908, 0.334], [-6.291, 1.816, 0.334], [-1.573, -0.908, 0.334], [-3.145, 1.816, 0.334], [-4.718, 4.54, 0.334], [-6.291, -3.632, 2.3], [-1.573, 4.54, 2.3], [-4.718, -0.908, 2.3], [-6.291, 1.816, 2.3], [-1.573, -0.908, 2.3], [-3.145, 1.816, 2.3], [-4.718, 4.54, 2.3], [-4.718, -2.724, 2.872], [-6.291, 0.0, 2.872], [-3.145, 0.0, 2.872], [-4.718, 2.724, 2.872], [0.0, 0.0, 2.872], [-1.573, 2.724, 2.872], [-3.145, 5.448, 2.872], [-4.727, -2.724, 4.76], [-6.296, 0.007, 4.769], [-3.154, 0.004, 4.762], [-4.726, 2.718, 4.76], [0.014, 0.002, 4.762], [-1.566, 2.722, 4.767], [-3.138, 5.442, 4.783], [-6.29, -3.639, 5.45], [-1.55, 4.526, 5.44], [-4.732, -0.912, 5.431], [-6.289, 1.815, 5.465], [-1.567, -0.887, 5.385], [-3.148, 1.83, 5.425], [-4.736, 4.53, 5.407], [-3.144, 5.444, 7.77], [-3.151, 1.838, 7.369], [-7.841, 2.729, 8.023], [-4.742, -0.917, 7.374], [-4.721, 4.538, 7.364], [-1.552, 4.515, 7.442], [-1.569, -0.878, 7.348], [-6.283, -3.647, 7.406], [-6.279, 1.823, 7.434], [-3.197, 0.033, 7.898], [-1.566, 2.668, 8.029], [-4.696, 2.742, 8.018], [-4.713, -2.728, 7.991], [-6.265, 0.01, 8.064], [-1.743, -1.294, 9.861], [-3.148, -0.04, 9.74], [-6.258, -3.665, 10.68], [-1.566, 2.576, 9.91], [-6.239, 1.852, 10.692], [-4.73, -2.819, 9.836], [-6.275, 0.054, 9.937], [-4.625, 2.731, 9.901], [-1.667, 8.052, 9.965], [-1.832, 4.599, 10.723], [-3.104, 1.662, 10.705], [-5.028, 4.381, 10.897], [-4.647, -0.937, 11.088], [-0.822, -0.371, 12.451], [-3.775, 3.327, 12.945], [-3.222, 0.83, 13.239], [-6.443, 3.946, 12.944], [-1.982, 5.188, 13.488], [-5.881, 1.327, 14.066], [-1.065, 2.572, 14.032], [-3.042, -2.192, 14.153], [-0.753, -0.33, 15.24], [-5.435, -1.229, 15.343], [-3.908, 3.304, 15.368], [-4.958, -4.038, 16.185], [-3.298, 0.606, 16.216], [-1.799, 5.132, 16.249], [-2.851, -2.163, 17.17], [-1.243, 2.393, 17.158], [-5.959, 1.473, 17.175], [-0.735, -0.345, 18.214], [-5.425, -1.26, 18.198], [-3.889, 3.308, 18.249], [-4.916, -3.987, 19.164], [-3.343, 0.589, 19.215], [-1.782, 5.099, 19.217], [-2.814, -2.085, 20.22], [-1.206, 2.377, 20.165], [-6.001, 1.42, 20.176]]}}], "notes_on_the_results": {"notes": ["in all of its cells the two crystals have mixed, so the interface isn't abrupt: the barrier there is that of the mixed layer found, and not of the contact's own crystal and face, and the interface energy includes the heat of that reaction, as far as this thin cell and short search let it go", "the search could add or remove atoms at the chemical potentials given, as if from a reservoir, and the interface energy includes what that gained; had the two crystals been their only source, with pure elements left over or the alloy's proportions shifted, the same cells would give 1.34 J/m², or less if those elements reacted in turn"]}, "run_times": ["structure search with the learned potential PET-MAD, 2 runs (164 atoms): 956 to 973 s each on 16 vCPUs (AMD EPYC).", "r²SCAN relaxation in our DFT code, 2 runs (164 atoms): 283 to 450 s each on 16 vCPUs (AMD EPYC, Intel Xeon).", "r²SCAN single point in our DFT code (164 atoms): 695 s on 16 vCPUs (AMD EPYC).", "r²SCAN single point in our DFT code (164 atoms): 165 s on 16 vCPUs (AMD EPYC)."]}